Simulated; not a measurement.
{"formula": "Sc4PdZn3", "space_group": "P4/mmm", "property": "orbital make-up of the electronic states", "method": {"name": "r²SCAN, with Löwdin's projections of the states", "program": "our DFT code", "known_error": "In our tests on 61 crystals, our DFT code and VASP agreed within 0.05 eV on a centre and 1 point on a share nine times in ten, but another choice of orbitals often changes a share by 10 to 60% of itself, and typically moves a centre by 0.1 eV, or by 0.3 for an early metal's d and 0.7 for a metal's p."}, "notes": ["Our DFT code projects the states on free atoms' orbitals, made orthogonal by Löwdin's method, and our own script averages over energy, so counts and shares are approximate.", "A shell's centre is the mean energy of the middle 80% of its filled states, over all its element's atoms, and its marks are the means around their 10% and 90% points. Its count includes its share of the bonds, so a formally empty shell has one too.", "In our tests against measurement (in arXiv:1505.05245 and arXiv:2007.11150), r²SCAN put the d states of Zn and Cd 1.6 to 3.2 eV too high.", "Energies are from the Fermi level, and states are counted down to −12 eV, or −17 for Sc 3d and Zn 3d. A shell may have gaps between its marks, so its centre is a mean and needn't be a level. Weight in a distant band can pull a mark far out, and the centre too.", "Densities of states are of both spins, and are converged to about 5%, except beside narrow peaks and in dips. Those at the Fermi level are averaged over about 0.1 eV, so beside a steep edge they take in its tail.", "The rest of the states lies in shells that aren't named, such as most elements' outer s, or in no orbital, as between the atoms. Most metals' empty p shells aren't projected on, so their neighbours' counts and shares take in part of that weight.", "The d shell of Sc is wide enough to take in part of the neighbours' states, so its weight in the filled states and at the Fermi level can be too high."], "structure": {"cell": {"a": 3.328, "c": 13.222}, "sites": [["Sc", "2g", 0, 0, 0.1219], ["Sc", "2g", 0, 0, 0.3739], ["Pd", "1c", 0.5, 0.5, 0], ["Zn", "1d", 0.5, 0.5, 0.5], ["Zn", "2h", 0.5, 0.5, 0.2492]], "relaxed_in": "r²SCAN", "starting_structure": "a calculated one from the Alexandria database"}, "values": {"filled_shells": {"Sc 3d": {"electrons_per_atom": 2.0, "centre_eV": -1.75, "lower_mark_eV": -4.6, "upper_mark_eV": -0.2}, "Pd 4d": {"electrons_per_atom": 9.3, "centre_eV": -3.68, "lower_mark_eV": -4.5, "upper_mark_eV": -2.7}, "Zn 3d": {"electrons_per_atom": 9.9, "centre_eV": -7.25, "lower_mark_eV": -7.4, "upper_mark_eV": -7.1}}, "states_at_the_fermi_level_per_eV_per_atom": 0.7, "mean_states_per_eV_per_atom_in_ranges_from_the_fermi_level": {"−1.5 to 0 eV": 0.63, "−0.3 to 0 eV": 0.64, "0 to 0.3 eV": 0.76, "0 to 1.5 eV": 0.88}, "shares_at_the_fermi_level_percent": {"Sc 3d": 73, "Pd 4d": 3, "Zn 3d": 1, "the rest": 23}, "states_at_the_fermi_level_per_eV_per_atom_of_its_element": {"Sc 3d": 1.03, "Pd 4d": 0.16, "Zn 3d": 0.02}}, "ground_state": {"method": "r²SCAN", "program": "our DFT code", "energy_above_hull_meV_per_atom": 0, "magnetic_order": "none"}, "notes_on_the_results": {"notes": ["Within 1.5 eV of the Fermi level the density of states, per eV and atom and averaged over about 0.1 eV, is highest (1.29) at the upper end of that range. Within 1.5 eV of the Fermi level it is lowest (0.56) at −0.95 eV."]}, "run_times": {"this_property": ["Our DFT code, r²SCAN single point with density of states (8 atoms, 363 k-points, 2,000-point k-mesh for the density of states): 14 s on 16 vCPUs (AMD EPYC)."]}}